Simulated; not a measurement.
{"formula": "NdCoGe3", "space_group": "I4mm", "property": "Bader charges", "method": {"name": "r²SCAN, with Bader's analysis of the density", "program": "our DFT code", "known_error": "In our tests on ten compounds of lanthanides with 4f in the core, our DFT code's charge on the lanthanide was 0.03 to 0.08 e higher than VASP's, and no other element's differed by more."}, "notes": ["Sites are numbered by element in the order of the structure's list, and are given only where an element's atoms differ by 0.05 e or more.", "A Bader charge is not an oxidation state: in a salt it's usually smaller, and in an alloy it also counts how the atoms share the space.", "Our own script averages the atoms' charges, and gives any maximum of the density on a bond between two like atoms of a non-metal or metalloid to those atoms.", "Electrons between the atoms, as in an electride, count as an atom's unless the density has a maximum there.", "The remaining notes are on the crystal's structure and ground state.", "Nd is calculated as trivalent, with its 4f electrons held in the core, so their moment and levels are left out. Its PAW file is pslibrary's, regenerated with an added f projector that was set by agreement with VASP."], "caution": "The crystal's structure or ground state is in some doubt; see the notes after the results.", "values": {"mean_charges_e": {"Nd": 1.56, "Co": -0.47, "Ge": -0.36}, "charges_of_unlike_sites_e": {"Ge1": -0.59, "Ge2": -0.25}, "mean_basin_volumes_Å3": {"Nd": 19.4, "Co": 14.2, "Ge": 19.0}}, "structure": {"cell": {"a": 4.297, "c": 9.807}, "sites": [["Nd", "2a", 0, 0, 0], ["Co", "2a", 0, 0, 0.3333], ["Ge", "2a", 0, 0, 0.5647], ["Ge", "4b", 0, 0.5, 0.2409]], "relaxed_in": "r²SCAN", "starting_structure": "a calculated one from the Materials Project"}, "ground_state": {"method": "r²SCAN", "program": "our DFT code", "energy_above_hull_meV_per_atom": 0, "magnetic_order_without_4f_moments": "none"}, "notes_on_the_results": {"notes": ["The remaining notes are on the crystal's structure and ground state.", "Learned potentials relaxed some other structures of this formula and put them higher, and DFT didn't calculate them, so one may still be lower."]}, "run_times": {"this_property": ["Our DFT code, r²SCAN single point with Bader charges (5 atoms, 972 k-points): 28 s on 4 vCPUs (AMD EPYC)."]}}